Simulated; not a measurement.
{"material": "amorphous SiO₂/largely crystalline HfO₂ with an oxide layer of 75% C and 25% Al", "family": "dipole layers between amorphous silica and largely crystalline hafnia", "design": {"dopant": "C", "codopant": "Al", "share": 25}, "added_cations_1e14_per_cm2": {"Al": 1.81, "C": 5.44}, "method": "Learned potentials made this structure. NEP89 quenched the two films, and PET-MAD relaxed them, and then, with every mass set to 25 u, melted the middle of the stack at 5000 K, held it at 3200 K for 4.5 ps, cooled it to 1400 K in 9 ps and then to 100 K, and relaxed it. r²SCAN at 500 eV (PAW, Γ point, dipole correction) then relaxed it for up to 12 steps, towards 0.12 eV/Å. Atoms tagged 0 stayed where the potentials put them, and those tagged 2 moved as one body. The undoped stacks' and crystalline oxides' values were calculated beforehand in the DFT code, with the same PAW files. A threshold shift is the vacuum step of a blank, which is the same stack with a layer of HfO₂, less this stack's. In trials with C alone, no chain of bonds joined the silica to the hafnia in 12 of 16 cells. The shift of such a cell is that of two separate faces with the oxide between them, and not of a bonded gate stack. About half of the carbon was free CO₂.", "check_against_measurements": "This method missed its check: for six elements, differences between mean shifts were 0.32 V off, where 0.25 was allowed and predicting no change gives 0.44. That supports a large change's direction, and not its size. The other quantities are unchecked. Measured with Al alone, in other stacks: +40 mV for each 10¹⁴/cm² (Suarez-Segovia et al., IEEE Electron Device Letters), and +0.12 V for 0.56 nm of its oxide (Zheng et al., IEEE Transactions on Electron Devices, 2022). No measured shift was compared for C.", "limits": "There is no silicon channel, gate metal or fixed charge, and the layer was put at the interface by hand. The potentials have no explicit long-range electrostatics. PET-MAD's energies favour large dipoles more than r²SCAN's do, so it probably exaggerates differences between layers. The slab's free faces can set its gap. The melt's height is fixed by an assumed volume for each oxide, which the added thickness mostly repeats.", "note": "This is one small glass. Its step scatters from glass to glass by 0.6 to 1.2 V, depending on the layer, so only the mean of many is a prediction. A state's shares are as the DFT code divides it among the atoms, and another division would give other shares.", "zero_of_the_shifts": "The blank only adds HfO₂ to HfO₂, which should shift nothing, yet its vacuum step lies 0.26 ± 0.05 V from that of the stack with no layer, for an unknown cause. So the zero of these shifts is unsure by about that much, and those from the blank were mostly more negative than the measured ones.", "threshold_shift_of_all_cells_V": {"mean": -0.354, "standard_error": 0.119, "cells": 121, "mean_from_the_stack_with_no_layer": -0.088}, "r2SCAN": {"vacuum_step_hafnia_less_silica_eV": 0.345, "slab_gap_eV": 3.64, "highest_filled_state_shares": {"Si": 0.0, "O": 0.95, "Hf": 0.05, "C": 0.0, "Al": 0.0}, "lowest_empty_state_shares": {"Si": 0.02, "O": 0.35, "Hf": 0.5, "C": 0.12, "Al": 0.0}, "threshold_shift_V": -1.873, "largest_force_left_eV_per_angstrom": 0.522, "dopants": {"Al": {"effective_coordination_number": 3.96, "oxygen_bond_angstrom": 1.759, "share_of_its_oxygens_on_Si": 0.29, "share_of_its_oxygens_on_Hf": 0.57}, "C": {"effective_coordination_number": 2.16, "oxygen_bond_angstrom": 1.184, "share_of_its_oxygens_on_Si": 0.0, "share_of_its_oxygens_on_Hf": 0.23}}, "Si_O_Si_bridges": 46, "oxygens_on_one_Si": 4, "O_O_bonds": 0}, "structure_from_the_learned_potentials": {"cell_angstrom": [10.5, 10.5, 30.0], "elements": "Si O O O O O O O O O Si O Si O O Si Si Si O O O O Si O O O O O Si O O Si O O O Si Si O O O O O O O O Si O Si O O Si Si Si O Si Si Si Si O O Si O O Si O O O Si O O Si O O O Hf Hf Hf O O Hf Hf O O O O Hf O O O Hf O O Hf O O O Hf O O Hf Hf Hf O Hf O O O O Hf O Hf O O O Hf Hf O O O O Hf O Hf O Hf O O O O Hf O O O O O O O Hf O O O O Hf Hf O C O O C O O C O C O O O Al O Al C O O O O O C", "tags": "10111111100010110000100100100100111111000100100010111111100011001100011121121111111122221112121212122121122122222111212221212212122211211121122211111111111111111111111", "positions_angstrom": [[6.531, 4.47, 11.792], [1.604, 3.578, 8.669], [8.962, 1.601, 9.756], [9.999, 1.083, 12.169], [7.805, 5.439, 11.928], [8.142, 9.677, 9.859], [7.327, 0.088, 12.219], [5.795, 4.7, 10.362], [5.597, 9.376, 10.541], [5.848, 6.997, 9.032], [1.526, 3.075, 7.136], [8.261, 9.441, 5.405], [10.323, 1.574, 10.592], [1.726, 1.472, 7.071], [9.846, 7.078, 12.018], [0.588, 8.082, 11.839], [8.939, 3.014, 6.051], [4.393, 4.19, 7.078], [9.164, 0.213, 7.528], [5.529, 4.785, 6.02], [4.256, 1.02, 10.74], [5.599, 0.946, 6.233], [9.341, 0.075, 5.91], [0.533, 9.345, 12.848], [7.541, 5.536, 7.589], [2.897, 3.779, 6.472], [4.083, 2.602, 13.024], [0.413, 10.182, 5.648], [8.28, 0.438, 8.848], [1.984, 7.382, 12.208], [4.138, 5.215, 8.311], [7.196, 8.347, 6.037], [0.238, 3.097, 10.794], [7.408, 8.017, 11.771], [0.9, 0.613, 9.882], [0.793, 0.405, 13.106], [1.458, 9.613, 9.5], [5.585, 4.757, 13.066], [1.435, 9.415, 7.888], [3.192, 10.084, 6.0], [8.231, 4.339, 5.348], [0.625, 0.792, 14.622], [5.116, 2.912, 7.774], [6.744, 0.899, 8.563], [8.443, 6.732, 9.736], [7.1, 5.345, 6.03], [7.702, 2.66, 7.075], [7.386, 6.855, 8.533], [2.938, 9.415, 10.101], [7.171, 6.848, 5.349], [1.554, 3.824, 10.229], [4.899, 5.819, 9.604], [3.343, 1.888, 11.765], [6.983, 2.923, 11.851], [4.366, 10.14, 9.863], [8.4, 6.811, 11.36], [7.102, 9.446, 11.11], [1.708, 10.411, 6.632], [7.702, 8.119, 7.566], [9.097, 1.572, 5.259], [4.158, 4.175, 13.585], [3.904, 6.456, 10.689], [4.488, 10.1, 8.229], [6.295, 1.896, 7.372], [0.529, 8.561, 10.281], [2.84, 3.104, 10.849], [5.653, 8.899, 6.055], [4.717, 10.113, 6.62], [10.487, 3.394, 6.562], [3.022, 5.06, 12.832], [2.654, 6.051, 11.628], [1.547, 5.364, 10.647], [4.703, 5.919, 24.741], [0.463, 7.376, 18.76], [7.472, 7.54, 20.553], [6.142, 9.422, 23.214], [1.115, 5.543, 18.987], [8.961, 8.998, 20.61], [1.35, 2.044, 20.853], [7.976, 0.359, 20.595], [0.11, 9.188, 19.403], [4.26, 7.606, 19.05], [6.298, 2.534, 21.118], [2.279, 5.962, 20.516], [2.262, 5.921, 24.689], [0.892, 2.422, 23.209], [9.954, 9.421, 24.74], [5.027, 0.672, 22.923], [6.876, 8.242, 18.801], [5.769, 2.427, 19.223], [10.186, 4.169, 19.504], [10.276, 7.672, 22.926], [8.044, 1.774, 12.94], [5.028, 7.67, 22.927], [8.644, 5.986, 20.656], [10.278, 4.172, 22.925], [3.199, 1.011, 17.703], [2.262, 2.422, 24.682], [6.703, 0.692, 19.048], [8.808, 4.17, 24.318], [6.145, 2.421, 23.219], [0.017, 2.154, 19.396], [9.954, 5.921, 24.74], [8.156, 4.083, 20.597], [6.419, 9.446, 21.083], [5.028, 4.17, 22.926], [2.303, 0.669, 22.727], [8.944, 2.221, 20.779], [0.893, 5.922, 23.214], [2.262, 9.425, 24.687], [3.555, 4.169, 24.315], [7.513, 2.424, 24.696], [7.556, 4.167, 22.734], [9.305, 3.557, 13.191], [5.275, 9.342, 19.122], [3.85, 7.17, 20.867], [7.555, 0.677, 22.734], [9.496, 0.403, 19.172], [7.554, 7.671, 22.733], [4.703, 9.42, 24.738], [3.556, 0.67, 24.312], [7.923, 10.009, 15.952], [6.142, 5.92, 23.216], [2.582, 2.169, 16.091], [3.557, 7.67, 24.316], [7.512, 9.425, 24.687], [8.044, 7.32, 14.7], [2.305, 4.173, 22.728], [1.083, 9.463, 21.104], [8.807, 7.671, 24.316], [9.956, 2.42, 24.738], [10.276, 0.671, 22.922], [1.012, 6.434, 14.8], [2.238, 4.778, 17.57], [4.703, 2.419, 24.741], [4.067, 7.492, 15.024], [8.797, 2.225, 14.842], [2.593, 0.335, 20.746], [7.513, 5.922, 24.689], [3.844, 9.246, 20.844], [5.791, 6.305, 21.082], [2.305, 7.671, 22.732], [0.892, 9.421, 23.213], [8.808, 0.671, 24.317], [4.011, 4.296, 15.15], [9.595, 3.147, 14.347], [6.927, 5.565, 15.724], [7.11, 3.853, 18.974], [5.461, 0.553, 14.247], [4.358, 2.82, 17.746], [10.086, 5.851, 16.53], [7.474, 6.443, 15.21], [0.149, 3.489, 14.978], [0.302, 6.139, 15.661], [1.748, 0.048, 18.841], [0.424, 2.046, 17.484], [4.503, 10.161, 17.41], [3.321, 3.765, 16.633], [9.805, 9.186, 17.017], [0.841, 2.059, 15.828], [3.232, 8.187, 15.421], [2.124, 0.985, 12.385], [4.038, 1.175, 19.615], [4.635, 10.274, 14.113], [2.394, 8.897, 15.805], [6.306, 1.348, 14.405], [8.855, 9.603, 16.49]]}, "structure_after_r2SCAN": {"cell_angstrom": [10.5, 10.5, 30.0], "elements": "Si O O O O O O O O O Si O Si O O Si Si Si O O O O Si O O O O O Si O O Si O O O Si Si O O O O O O O O Si O Si O O Si Si Si O Si Si Si Si O O Si O O Si O O O Si O O Si O O O Hf Hf Hf O O Hf Hf O O O O Hf O O O Hf O O Hf O O O Hf O O Hf Hf Hf O Hf O O O O Hf O Hf O O O Hf Hf O O O O Hf O Hf O Hf O O O O Hf O O O O O O O Hf O O O O Hf Hf O C O O C O O C O C O O O Al O Al C O O O O O C", "tags": "10111111100010110000100100100100111111000100100010111111100011001100011121121111111122221112121212122121122122222111212221212212122211211121122211111111111111111111111", "positions_angstrom": [[6.629, 4.408, 11.751], [1.604, 3.578, 8.669], [8.98, 1.621, 9.709], [9.984, 1.026, 12.143], [7.895, 5.386, 11.892], [8.162, 9.694, 9.883], [7.335, 0.048, 12.275], [5.904, 4.652, 10.302], [5.63, 9.339, 10.544], [5.848, 6.997, 9.032], [1.526, 3.075, 7.136], [8.261, 9.441, 5.405], [10.312, 1.532, 10.582], [1.726, 1.472, 7.071], [9.896, 7.016, 11.99], [0.657, 7.982, 11.787], [8.939, 3.014, 6.051], [4.393, 4.19, 7.078], [9.164, 0.213, 7.528], [5.529, 4.785, 6.02], [4.301, 0.985, 10.695], [5.599, 0.946, 6.233], [9.341, 0.075, 5.91], [0.587, 9.295, 12.711], [7.541, 5.536, 7.589], [2.897, 3.779, 6.472], [4.178, 2.524, 12.937], [0.413, 10.182, 5.648], [8.28, 0.438, 8.848], [2.037, 7.296, 12.237], [4.138, 5.215, 8.311], [7.196, 8.347, 6.037], [0.282, 3.035, 10.812], [7.464, 7.99, 11.774], [0.868, 0.528, 9.894], [0.818, 0.344, 13.01], [1.478, 9.556, 9.498], [5.637, 4.706, 12.979], [1.435, 9.415, 7.888], [3.192, 10.084, 6.0], [8.231, 4.339, 5.348], [0.636, 0.654, 14.527], [5.116, 2.912, 7.774], [6.744, 0.899, 8.563], [8.459, 6.732, 9.718], [7.1, 5.345, 6.03], [7.702, 2.66, 7.075], [7.386, 6.855, 8.533], [2.963, 9.378, 10.099], [7.171, 6.848, 5.349], [1.578, 3.78, 10.236], [4.945, 5.772, 9.609], [3.383, 1.843, 11.712], [7.143, 2.881, 11.886], [4.396, 10.094, 9.859], [8.443, 6.78, 11.346], [7.13, 9.43, 11.139], [1.708, 10.411, 6.632], [7.702, 8.119, 7.566], [9.097, 1.572, 5.259], [4.26, 4.067, 13.557], [3.968, 6.342, 10.745], [4.488, 10.1, 8.229], [6.295, 1.896, 7.372], [0.61, 8.414, 10.214], [2.888, 3.065, 10.799], [5.653, 8.899, 6.055], [4.717, 10.113, 6.62], [10.487, 3.394, 6.562], [3.067, 4.961, 12.892], [2.711, 5.953, 11.684], [1.588, 5.306, 10.692], [4.968, 5.089, 24.549], [0.667, 6.659, 18.461], [7.699, 6.745, 20.346], [6.406, 8.592, 23.022], [1.291, 4.838, 18.845], [9.177, 8.232, 20.378], [1.568, 1.251, 20.764], [8.192, -0.407, 20.398], [0.347, 8.445, 19.23], [4.43, 6.824, 18.858], [6.568, 1.689, 20.912], [2.446, 5.226, 20.364], [2.526, 5.091, 24.498], [1.156, 1.591, 23.017], [10.218, 8.591, 24.549], [5.292, -0.158, 22.731], [7.053, 7.437, 18.588], [5.987, 1.643, 19.026], [10.423, 3.369, 19.302], [10.54, 6.841, 22.734], [8.074, 1.703, 13.069], [5.293, 6.84, 22.736], [8.884, 5.193, 20.42], [10.542, 3.342, 22.733], [3.29, 0.436, 17.534], [2.526, 1.591, 24.49], [6.89, -0.117, 18.854], [9.072, 3.34, 24.126], [6.409, 1.591, 23.027], [0.3, 1.378, 19.307], [10.218, 5.09, 24.549], [8.406, 3.276, 20.405], [6.665, 8.636, 20.875], [5.292, 3.34, 22.735], [2.568, -0.161, 22.535], [9.212, 1.425, 20.643], [1.157, 5.092, 23.023], [2.526, 8.595, 24.496], [3.82, 3.338, 24.123], [7.777, 1.594, 24.505], [7.82, 3.336, 22.542], [9.405, 3.41, 13.485], [5.475, 8.566, 18.914], [4.082, 6.391, 20.688], [7.82, -0.154, 22.542], [9.735, -0.328, 18.952], [7.819, 6.841, 22.541], [4.967, 8.59, 24.546], [3.82, -0.161, 24.12], [7.958, 9.738, 15.846], [6.406, 5.09, 23.025], [2.922, 1.73, 15.786], [3.821, 6.839, 24.124], [7.776, 8.594, 24.496], [6.895, 6.845, 15.644], [2.57, 3.342, 22.536], [1.333, 8.634, 20.918], [9.071, 6.84, 24.125], [10.22, 1.589, 24.546], [10.54, -0.16, 22.731], [0.531, 6.53, 15.032], [2.413, 4.094, 17.449], [4.967, 1.588, 24.549], [3.602, 7.408, 15.238], [8.763, 1.992, 15.02], [2.853, -0.461, 20.568], [7.777, 5.092, 24.498], [4.121, 8.483, 20.641], [6.022, 5.514, 20.861], [2.569, 6.84, 22.54], [1.157, 8.591, 23.021], [9.072, -0.16, 24.125], [4.238, 4.062, 15.124], [9.631, 2.894, 14.63], [6.258, 5.032, 16.956], [7.396, 2.998, 18.774], [5.439, 0.494, 14.22], [4.608, 2.188, 17.569], [9.503, 5.41, 16.392], [6.573, 5.95, 16.323], [0.176, 3.146, 15.32], [-0.23, 5.973, 15.718], [1.971, -0.733, 18.727], [1.12, 1.291, 17.461], [4.606, 9.525, 17.313], [3.632, 3.239, 16.524], [9.612, 8.433, 16.824], [1.172, 1.732, 15.8], [2.972, 8.309, 15.587], [2.141, 0.967, 12.311], [4.152, 0.591, 19.446], [4.658, 10.187, 13.997], [2.289, 9.217, 15.891], [6.252, 1.31, 14.453], [8.769, 9.09, 16.355]]}, "run_times": ["melt and quench of 2 cells with the learned potential PET-MAD, 64 runs (167 atoms): 2,160 to 5,905 s each on 4 vCPUs (AMD EPYC, Intel Xeon).", "r²SCAN relaxation, 125 runs (167 atoms): 148 to 845 s each on 16 vCPUs (AMD EPYC, Intel Xeon).", "HSE06 single point, 4 runs (167 atoms): 375 to 515 s each on 16 vCPUs (AMD EPYC)."]}